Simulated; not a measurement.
{"formula": "Pd6Te", "space_group": "R-3m", "property": "orbital make-up of the electronic states", "method": {"name": "r²SCAN, with Löwdin's projections of the states", "program": "our DFT code", "known_error": "In our tests on 61 crystals, our DFT code and VASP agreed within 0.05 eV on a centre and 1 point on a share nine times in ten, but another choice of orbitals often changes a share by 10 to 60% of itself, and typically moves a centre by 0.1 eV, or by 0.3 for an early metal's d and 0.7 for a metal's p."}, "notes": ["Our DFT code projects the states on free atoms' orbitals, made orthogonal by Löwdin's method, and our own script averages over energy, so counts and shares are approximate.", "A shell's centre is the mean energy of the middle 80% of its filled states, over all its element's atoms, and its marks are the means around their 10% and 90% points. Its count includes its share of the bonds, so a formally empty shell has one too.", "Energies are from the Fermi level, and states are counted down to −12 eV, or −17 for Te 5s and Te 5p. A shell may have gaps between its marks, so its centre is a mean and needn't be a level. Weight in a distant band can pull a mark far out, and the centre too.", "Densities of states are of both spins, and are converged to about 5%, except beside narrow peaks and in dips. Those at the Fermi level are averaged over about 0.1 eV, so beside a steep edge they take in its tail.", "The rest of the states lies in shells that aren't named, such as most elements' outer s, or in no orbital, as between the atoms. Most metals' empty p shells aren't projected on, so their neighbours' counts and shares take in part of that weight.", "These states are calculated without spin–orbit coupling, which would split Te 5p."], "structure": {"cell": {"a": 4.487, "c": 19.151}, "sites": [["Pd", "6c", 0, 0, 0.1403], ["Pd", "6c", 0, 0, 0.2876], ["Pd", "6c", 0, 0, 0.4327], ["Te", "3a", 0, 0, 0]], "relaxed_in": "r²SCAN", "starting_structure": "a calculated one from the Alexandria database"}, "values": {"filled_shells": {"Pd 4d": {"electrons_per_atom": 9.3, "centre_eV": -2.58, "lower_mark_eV": -4.6, "upper_mark_eV": -0.8}, "Te 5s": {"electrons_per_atom": 1.7, "centre_eV": -12.73, "lower_mark_eV": -13.5, "upper_mark_eV": -4.5}, "Te 5p": {"electrons_per_atom": 3.8, "centre_eV": -5.48, "lower_mark_eV": -6.9, "upper_mark_eV": -1.4}}, "states_at_the_fermi_level_per_eV_per_atom": 0.67, "mean_states_per_eV_per_atom_in_ranges_from_the_fermi_level": {"−1.5 to 0 eV": 1.79, "−0.3 to 0 eV": 0.62, "0 to 0.3 eV": 0.56, "0 to 1.5 eV": 0.41}, "shares_at_the_fermi_level_percent": {"Pd 4d": 78, "Te 5p": 10, "Te 5s": 2, "the rest": 10}, "states_at_the_fermi_level_per_eV_per_atom_of_its_element": {"Pd 4d": 0.61, "Te 5s": 0.086, "Te 5p": 0.49}}, "ground_state": {"method": "r²SCAN", "program": "our DFT code", "energy_above_hull_meV_per_atom": 43, "magnetic_order": "none"}, "notes_on_the_results": {"notes": ["Within 1.5 eV of the Fermi level the density of states, per eV and atom and averaged over about 0.1 eV, is highest (3.82) at −1.15 eV. It stays above half of that from −1.58 to −0.93 eV. Within 1.5 eV of the Fermi level it is lowest (0.29) at the upper end of that range."]}, "run_times": {"this_property": ["Our DFT code, r²SCAN single point with density of states (7 atoms, 9×9×9 k-mesh, 17×17×17 k-mesh for the density of states): 17 s on 16 vCPUs (AMD EPYC)."]}}